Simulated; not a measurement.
{"title": "Infrared bands before and after a step. First ligand exchange, on hydroxylated monoclinic HfO₂(-111), with 2.3 terminal OH and 2.3 bridging OH per nm²: HfI₄ binds at O–H and loses I as HI", "sort": "first ligand exchange", "process": "Steps of this sort occur in a precursor's half-cycle of atomic layer deposition. These molecules and this surface are one of many combinations that were calculated for comparison, and need not be a working process.", "equation": "O–H* + HfI₄ → O–HfI₃* + HI", "notation": "A star marks what is bound to the surface.", "surface": "hydroxylated monoclinic HfO₂(-111), with 2.3 terminal OH and 2.3 bridging OH per nm²", "molecules": ["HfI₄, hafnium tetraiodide", "HI, hydrogen iodide"], "series": [{"series": "on several surfaces: HfI₄ binds at X–H and loses I as HI", "what_changes": "the surface", "here": "hydroxylated monoclinic HfO₂(-111), with 2.3 terminal OH and 2.3 bridging OH per nm²"}, {"series": "on hydroxylated monoclinic HfO₂(-111), with 2.3 terminal OH and 2.3 bridging OH per nm²: MI₄ binds at O–H and loses I as HI", "what_changes": "the central atom M", "here": "Hf"}, {"series": "on hydroxylated monoclinic HfO₂(-111), with 2.3 terminal OH and 2.3 bridging OH per nm²: HfL₄ binds at O–H and loses L as HL", "what_changes": "the ligand L", "here": "I"}, {"series": "on hydroxylated monoclinic HfO₂(-111), with 2.3 terminal OH and 2.3 bridging OH per nm²: HfI₄ loses one I after another, the first as it arrives from the gas", "what_changes": "the number of ligands already lost", "here": 0}], "method": {"structures": "The slab was cut from the bulk crystal, with 3 trilayers, of which the lowest is held. Water was split on it, at places that were sought with the learned potential PET-MAD and ranked in r²SCAN+rVV10. Its back has the same ending, which is held too. The cell has r²SCAN+rVV10's own lattice constants. A terminal OH can lean over to bridge two Hf at almost no change of energy, so an adsorbate can move it. On the like face of ZrO₂ every OH is bridging. A learned potential (or in a few steps a rule) proposed the step's product, and r²SCAN+rVV10 in our DFT code relaxed it and the surface before the step. Lower forms may exist. The periodic cell is 11.87 by 12.09 Å at 114°, with about 10 Å of vacuum along z. For this record each method relaxed all but the 45 held atoms again, in that same cell, by our quasi-Newton optimiser on VASP's forces, to 0.015 eV/Å unless a doubt says otherwise.", "dft": "Plane-wave PAW DFT in VASP 6.6.1, with a cutoff of 520 eV, the Γ point alone, Gaussian smearing of 0.01 eV, a dipole correction, and no spin unless a note says so. A value is r²SCAN+rVV10's unless it names another method.", "vibrations": "Each method's force constants are from central differences of its forces, at ±0.03 Å, or ±0.015 Å for an H on C, N, O, F or another H. Only the atoms whose positions are listed move: the added and the reacting groups, some other groups whose bond to H the step stretches, shortens or turns, and some of the atoms that hold them. The others are held in place, and atoms that a translation of the slab relates share their constants.", "bands": "A band gathers nearby modes with one assignment, and gives their summed intensity and their mean wavenumber, weighted by the intensities of r²SCAN+rVV10's modes. Another method's modes, and those with every moving H replaced by D, are matched by overlap, and left out where that is poor. Modes under 300 cm⁻¹ aren't given, nor the slab's own, nor most that are dark because like groups move out of phase. A band's coupling is the kinetic energy that the held neighbours would have as free masses, as a share of its own. It's stated from 4%, where the band is less sure, and the band is left out from 8%, or from 30% for a ligand's own motion. Some that are given still lie among the slab's own phonons, and would mix with them.", "assignments": "Our code makes the assignments, by each bond's share of the potential energy and the bends' kinetic energies. Shares are rough for bends, and for bonds in a ring or a bridge, so a name with a share under half is unsure too. “On” lists a group's bonded neighbours, and a dash says nothing of a bond's order. Symmetric and antisymmetric compare a bridge's bonds to like atoms, and otherwise the like bonds of the atom that is named first. A skeletal bend changes the directions of the named atom's bonds to heavy atoms. Its share is scaled down above 1100 cm⁻¹, where such motion is mostly recoil. A group is called hydrogen-bonded if its H points towards a C, N, O or F within 2.2 Å, and weakly so within 2.6 Å. Those limits are 2.3 and 2.9 Å for a heavier chalcogen or halogen, and 1.8 and 2.05 Å for a hydride. A force constant is the Cartesian one between the bond's two atoms, along the bond, and not a valence one.", "intensities": "An intensity is the usual double-harmonic one, per mole of cells, for only the named directions of the field. The normal one is from the slope of the whole cell's dipole, so it includes the slab's screening, and is that for a field in the vacuum. The in-plane one sums both directions, from PBEsol's Born charges by perturbation theory, with no dipole correction. These are rough on so few k-points, and what their sum misses zero by is taken off the slab's own heavy atoms.", "anharmonicity": "“With anharmonicity” is an estimate for stretches of H, which takes each bond as a Morse oscillator whose exponent is from DFT's forces at ±0.06 Å, with one exponent for all of a carbon's H. It's rough for hydrogen-bonded groups."}, "known_errors": ["Against 27 measured bands of groups on oxides and nitrides, mostly as powders or films, r²SCAN+rVV10's wavenumbers (with anharmonicity for stretches of H, and otherwise harmonic) are a median 1.5% off, or 27 cm⁻¹, with 11 too high. 25 are within 6%, and the worst is 9% off. Of 24 differences of 20 cm⁻¹ or more between like bands, 19 have the right sign, and their median error is 60%. 2 more measured bands couldn't be matched with a calculated one. 1 hadn't finished, and couldn't turn the verdict. That missed our marks, which were a median of 2.5%, nine in ten within 6%, four signs in five, and differences to 50%.", "Intensities weren't checked on surfaces. In 21 measured bands of 8 small gases, r²SCAN+rVV10's are a median 18% off, and lie between 0.7 and 1.6 times the measured ones, which are themselves unsure by 10 to 20%.", "On 10 structures, letting one more shell of atoms move moved the bands above 1200 cm⁻¹ by a median of under 0.1% (at most 0.9%), and moved or split the lower ones by a median 0.7% (at most 7.4%). The former's intensities of over 10 km/mol changed by a median of under 1% (at most 87%).", "On 10 structures, a cutoff of 800 eV with finer grids (or on a metal a finer k-mesh and semicore shells) moved the bands above 1200 cm⁻¹ by a median 0.4% (at most 0.9%), and moved or split the lower ones by a median 0.2% (at most 2.1%). The former's intensities of over 10 km/mol changed by a median 3% (at most 25%).", "Wavenumbers are unscaled, and are for this one structure at rest, with its periodic images moving in phase. Overtones, Fermi resonances, line widths, temperature, other conformers and sites, and coupling to groups that are held are all left out."], "before_the_step": {"moving_atoms": "Hf₂H₆O₇", "modes_given": "21 of 45", "bands": [{"assignment": "O–H stretch of OH on Hf", "at": "O121 O122 O123", "modes": 3, "harmonic_per_cm": {"r²SCAN+rVV10": 3811, "rev-vdW-DF2": 3684, "PBEsol": 3704}, "with_anharmonicity_per_cm": 3626, "harmonic_with_D_per_cm": 2774, "normal_intensity_km_per_mol": {"r²SCAN+rVV10": 37, "rev-vdW-DF2": 35, "PBEsol": 32}, "in_plane_intensity_km_per_mol": {"PBEsol": 29}, "bond_Å": {"r²SCAN+rVV10": 0.961, "rev-vdW-DF2": 0.972, "PBEsol": 0.972}, "force_constant_eV_per_Å2": 49.7}, {"assignment": "O–H stretch of hydrogen-bonded OH on two Hf", "at": "O115 O116 O117", "modes": 3, "harmonic_per_cm": {"r²SCAN+rVV10": 3109, "rev-vdW-DF2": 2946, "PBEsol": 2682}, "range_per_cm": [3109, 3114], "with_anharmonicity_per_cm": 2810, "harmonic_with_D_per_cm": 2268, "normal_intensity_km_per_mol": {"r²SCAN+rVV10": 120, "rev-vdW-DF2": 110, "PBEsol": 140}, "in_plane_intensity_km_per_mol": {"PBEsol": 7500}, "bond_Å": {"r²SCAN+rVV10": 0.997, "rev-vdW-DF2": 1.012, "PBEsol": 1.03}, "force_constant_eV_per_Å2": 34.0, "hydrogen_bond": "1.73 Å from H to O"}, {"assignment": "bend of OH on two Hf", "at": "O115 O116 O117", "modes": 3, "harmonic_per_cm": {"r²SCAN+rVV10": 1087, "rev-vdW-DF2": 1079, "PBEsol": 1145}, "harmonic_with_D_per_cm": 788, "normal_intensity_km_per_mol": {"r²SCAN+rVV10": 1.3, "rev-vdW-DF2": 0.6, "PBEsol": 0.0}, "in_plane_intensity_km_per_mol": {"PBEsol": 350}}, {"assignment": "bend of OH on two Hf", "at": "O115 O116 O117", "modes": 3, "harmonic_per_cm": {"r²SCAN+rVV10": 945, "rev-vdW-DF2": 948, "PBEsol": 1023}, "harmonic_with_D_per_cm": 689, "normal_intensity_km_per_mol": {"r²SCAN+rVV10": 110, "rev-vdW-DF2": 94, "PBEsol": 80}, "in_plane_intensity_km_per_mol": {"PBEsol": 470}}, {"assignment": "bend of OH on Hf", "at": "O121 O122 O123", "modes": 3, "harmonic_per_cm": {"r²SCAN+rVV10": 693, "rev-vdW-DF2": 681, "PBEsol": 687}, "harmonic_with_D_per_cm": 501, "normal_intensity_km_per_mol": {"r²SCAN+rVV10": 90, "rev-vdW-DF2": 75, "PBEsol": 61}, "in_plane_intensity_km_per_mol": {"PBEsol": 240}}, {"assignment": "Hf–O stretch of OH on Hf", "at": "O121 O122 O123", "share_percent": 70, "mixed_with": "torsion of OH on Hf (18%)", "coupling_percent": 5, "modes": 3, "harmonic_per_cm": {"r²SCAN+rVV10": 538, "rev-vdW-DF2": 517, "PBEsol": 517}, "range_per_cm": [518, 542], "by_field_per_cm": {"normal": 541, "in_plane": 535}, "harmonic_with_D_per_cm": 495, "normal_intensity_km_per_mol": {"r²SCAN+rVV10": 110, "rev-vdW-DF2": 110, "PBEsol": 69}, "in_plane_intensity_km_per_mol": {"PBEsol": 180}, "bond_Å": {"r²SCAN+rVV10": 2.037, "rev-vdW-DF2": 2.05, "PBEsol": 2.049}, "force_constant_eV_per_Å2": 12.6}, {"assignment": "torsion of OH on Hf", "at": "O121 O122 O123", "share_percent": 48, "mixed_with": "Hf–O stretch of OH on Hf (25%); motion of the slab's own bonds (17%)", "coupling_percent": 6, "modes": 3, "harmonic_per_cm": {"r²SCAN+rVV10": 535, "rev-vdW-DF2": 519, "PBEsol": 524}, "range_per_cm": [528, 536], "normal_intensity_km_per_mol": {"r²SCAN+rVV10": 43, "rev-vdW-DF2": 18, "PBEsol": 7.8}, "in_plane_intensity_km_per_mol": {"PBEsol": 240}}], "strongest_left_out_for_their_coupling": ["antisymmetric Hf–O stretch of OH on two Hf", "symmetric Hf–O stretch of OH on two Hf"], "agreement": "rev-vdW-DF2's wavenumbers lie a mean 2.5% below r²SCAN+rVV10's, and it agrees on the order of 3 of 3 pairs of bands 20 to 200 cm⁻¹ apart. PBEsol's wavenumbers lie a mean 1.4% below r²SCAN+rVV10's, and it agrees on the order of 3 of 3 pairs of bands 20 to 200 cm⁻¹ apart.", "positions_Å": "Hf98 7.59 1.93 13.55; Hf99 1.98 5.61 13.55; O114 3.26 1.66 14.32; O115 6.68 6.40 14.84; O116 6.02 -0.96 14.84; O117 0.41 2.72 14.84; H118 7.19 7.15 15.24; H119 6.53 -0.21 15.24; H120 0.93 3.47 15.24; O121 7.96 8.69 15.47; O122 7.30 1.33 15.47; O123 1.69 5.01 15.47; H124 8.74 8.65 16.02; H125 8.08 1.29 16.02; H126 2.48 4.97 16.02"}, "after_the_step": {"moving_atoms": "Hf₇H₅O₇I₃", "modes_given": "18 of 66", "bands": [{"assignment": "O–H stretch of weakly hydrogen-bonded OH on Hf", "at": "O121", "modes": 1, "harmonic_per_cm": {"r²SCAN+rVV10": 3756, "rev-vdW-DF2": 3622, "PBEsol": 3627}, "with_anharmonicity_per_cm": 3561, "harmonic_with_D_per_cm": 2734, "normal_intensity_km_per_mol": {"r²SCAN+rVV10": 18, "rev-vdW-DF2": 17, "PBEsol": 16}, "in_plane_intensity_km_per_mol": {"PBEsol": 140}, "bond_Å": {"r²SCAN+rVV10": 0.964, "rev-vdW-DF2": 0.974, "PBEsol": 0.975}, "force_constant_eV_per_Å2": 48.1, "hydrogen_bond": "2.76 Å from H to I"}, {"assignment": "O–H stretch of weakly hydrogen-bonded OH on Hf", "at": "O122", "modes": 1, "harmonic_per_cm": {"r²SCAN+rVV10": 3687, "rev-vdW-DF2": 3542, "PBEsol": 3515}, "with_anharmonicity_per_cm": 3481, "harmonic_with_D_per_cm": 2684, "normal_intensity_km_per_mol": {"r²SCAN+rVV10": 28, "rev-vdW-DF2": 28, "PBEsol": 30}, "in_plane_intensity_km_per_mol": {"PBEsol": 590}, "bond_Å": {"r²SCAN+rVV10": 0.967, "rev-vdW-DF2": 0.979, "PBEsol": 0.982}, "force_constant_eV_per_Å2": 46.5, "hydrogen_bond": "2.71 Å from H to I"}, {"assignment": "O–H stretch of weakly hydrogen-bonded OH on two Hf", "at": "O123", "modes": 1, "harmonic_per_cm": {"r²SCAN+rVV10": 3609, "rev-vdW-DF2": 3476, "PBEsol": 3440}, "with_anharmonicity_per_cm": 3407, "harmonic_with_D_per_cm": 2625, "normal_intensity_km_per_mol": {"r²SCAN+rVV10": 2.1, "rev-vdW-DF2": 1.7, "PBEsol": 0.7}, "in_plane_intensity_km_per_mol": {"PBEsol": 150}, "bond_Å": {"r²SCAN+rVV10": 0.973, "rev-vdW-DF2": 0.984, "PBEsol": 0.988}, "force_constant_eV_per_Å2": 44.0, "hydrogen_bond": "2.70 Å from H to I"}, {"assignment": "O–H stretch of hydrogen-bonded OH on two Hf", "at": "O116", "modes": 1, "harmonic_per_cm": {"r²SCAN+rVV10": 3545, "rev-vdW-DF2": 3375, "PBEsol": 3074}, "with_anharmonicity_per_cm": 3329, "harmonic_with_D_per_cm": 2582, "normal_intensity_km_per_mol": {"r²SCAN+rVV10": 12, "rev-vdW-DF2": 10, "PBEsol": 13}, "in_plane_intensity_km_per_mol": {"PBEsol": 1300}, "bond_Å": {"r²SCAN+rVV10": 0.976, "rev-vdW-DF2": 0.989, "PBEsol": 1.007}, "force_constant_eV_per_Å2": 43.2, "hydrogen_bond": "2.13 Å from H to O"}, {"assignment": "O–H stretch of hydrogen-bonded OH on two Hf", "at": "O115", "modes": 1, "harmonic_per_cm": {"r²SCAN+rVV10": 2973, "rev-vdW-DF2": 2824, "PBEsol": 2523}, "with_anharmonicity_per_cm": 2642, "harmonic_with_D_per_cm": 2170, "normal_intensity_km_per_mol": {"r²SCAN+rVV10": 31, "rev-vdW-DF2": 29, "PBEsol": 38}, "in_plane_intensity_km_per_mol": {"PBEsol": 4000}, "bond_Å": {"r²SCAN+rVV10": 1.005, "rev-vdW-DF2": 1.019, "PBEsol": 1.04}, "force_constant_eV_per_Å2": 31.1, "hydrogen_bond": "1.65 Å from H to O"}, {"assignment": "bend of OH on two Hf", "at": "O115", "modes": 1, "harmonic_per_cm": {"r²SCAN+rVV10": 1114, "rev-vdW-DF2": 1096, "PBEsol": 1156}, "harmonic_with_D_per_cm": 809, "normal_intensity_km_per_mol": {"r²SCAN+rVV10": 0.4, "rev-vdW-DF2": 0.3, "PBEsol": 0.1}, "in_plane_intensity_km_per_mol": {"PBEsol": 160}}, {"assignment": "bend of OH on two Hf", "at": "O115 O123", "modes": 2, "harmonic_per_cm": {"r²SCAN+rVV10": 978, "rev-vdW-DF2": 968, "PBEsol": 1021}, "range_per_cm": [972, 988], "by_field_per_cm": {"normal": 984, "in_plane": 978}, "harmonic_with_D_per_cm": 716, "normal_intensity_km_per_mol": {"r²SCAN+rVV10": 42, "rev-vdW-DF2": 36, "PBEsol": 34}, "in_plane_intensity_km_per_mol": {"PBEsol": 620}}, {"assignment": "bend of OH on two Hf", "at": "O116", "modes": 1, "harmonic_per_cm": {"r²SCAN+rVV10": 925, "rev-vdW-DF2": 933, "PBEsol": 1052}, "harmonic_with_D_per_cm": 680, "normal_intensity_km_per_mol": {"r²SCAN+rVV10": 4.4, "rev-vdW-DF2": 2.9, "PBEsol": 4.3}, "in_plane_intensity_km_per_mol": {"PBEsol": 150}}, {"assignment": "bend of OH on Hf", "at": "O121", "modes": 1, "harmonic_per_cm": {"r²SCAN+rVV10": 709, "rev-vdW-DF2": 696, "PBEsol": 704}, "harmonic_with_D_per_cm": 548, "normal_intensity_km_per_mol": {"r²SCAN+rVV10": 0.7, "rev-vdW-DF2": 0.8, "PBEsol": 1.1}, "in_plane_intensity_km_per_mol": {"PBEsol": 180}}, {"assignment": "antisymmetric Hf–O stretch of O on three Hf", "at": "O117", "share_percent": 46, "mixed_with": "skeletal bend at Hf on seven O (27%)", "modes": 1, "harmonic_per_cm": {"r²SCAN+rVV10": 672, "rev-vdW-DF2": 655, "PBEsol": 656}, "harmonic_with_D_per_cm": 665, "normal_intensity_km_per_mol": {"r²SCAN+rVV10": 160, "rev-vdW-DF2": 120, "PBEsol": 130}, "in_plane_intensity_km_per_mol": {"PBEsol": 440}, "bond_Å": {"r²SCAN+rVV10": 1.993, "rev-vdW-DF2": 2.0, "PBEsol": 1.991}, "force_constant_eV_per_Å2": 12.1}, {"assignment": "bend of OH on Hf", "at": "O122", "share_percent": 62, "mixed_with": "bend of OH on two Hf (24%)", "modes": 1, "harmonic_per_cm": {"r²SCAN+rVV10": 665, "rev-vdW-DF2": 673}, "harmonic_with_D_per_cm": 492, "normal_intensity_km_per_mol": {"r²SCAN+rVV10": 3.5, "rev-vdW-DF2": 21}}, {"assignment": "bend of OH on two Hf", "at": "O116", "share_percent": 65, "mixed_with": "torsion of OH on Hf (15%)", "modes": 1, "harmonic_per_cm": {"r²SCAN+rVV10": 626, "rev-vdW-DF2": 636}, "harmonic_with_D_per_cm": 473, "normal_intensity_km_per_mol": {"r²SCAN+rVV10": 0.4, "rev-vdW-DF2": 4.1}}, {"assignment": "Hf–O stretch of OH on Hf", "at": "O122", "modes": 1, "harmonic_per_cm": {"r²SCAN+rVV10": 597, "rev-vdW-DF2": 577, "PBEsol": 565}, "harmonic_with_D_per_cm": 589, "normal_intensity_km_per_mol": {"r²SCAN+rVV10": 23, "rev-vdW-DF2": 16, "PBEsol": 8.1}, "in_plane_intensity_km_per_mol": {"PBEsol": 67}, "bond_Å": {"r²SCAN+rVV10": 1.977, "rev-vdW-DF2": 1.991, "PBEsol": 1.997}, "force_constant_eV_per_Å2": 16.4}, {"assignment": "bend of OH on two Hf", "at": "O123", "modes": 1, "harmonic_per_cm": {"r²SCAN+rVV10": 586, "rev-vdW-DF2": 569, "PBEsol": 586}, "normal_intensity_km_per_mol": {"r²SCAN+rVV10": 2.7, "rev-vdW-DF2": 2.2, "PBEsol": 5.8}, "in_plane_intensity_km_per_mol": {"PBEsol": 260}}, {"assignment": "torsion of OH on Hf", "at": "O122", "share_percent": 62, "mixed_with": "bend of OH on Hf (18%)", "modes": 1, "harmonic_per_cm": {"r²SCAN+rVV10": 539, "rev-vdW-DF2": 535, "PBEsol": 541}, "normal_intensity_km_per_mol": {"r²SCAN+rVV10": 9.3, "rev-vdW-DF2": 22, "PBEsol": 22}, "in_plane_intensity_km_per_mol": {"PBEsol": 35}}, {"assignment": "torsion of OH on Hf", "at": "O121", "share_percent": 72, "coupling_percent": 6, "modes": 1, "harmonic_per_cm": {"r²SCAN+rVV10": 479, "rev-vdW-DF2": 460, "PBEsol": 451}, "harmonic_with_D_per_cm": 355, "normal_intensity_km_per_mol": {"r²SCAN+rVV10": 4.0, "rev-vdW-DF2": 3.6, "PBEsol": 3.7}, "in_plane_intensity_km_per_mol": {"PBEsol": 180}}, {"assignment": "antisymmetric Hf–O stretch of OH on two Hf", "at": "O123", "coupling_percent": 7, "modes": 1, "harmonic_per_cm": {"r²SCAN+rVV10": 467, "rev-vdW-DF2": 447, "PBEsol": 461}, "normal_intensity_km_per_mol": {"r²SCAN+rVV10": 0.1, "rev-vdW-DF2": 1.2, "PBEsol": 0.3}, "in_plane_intensity_km_per_mol": {"PBEsol": 110}, "bond_Å": {"r²SCAN+rVV10": 2.098, "rev-vdW-DF2": 2.114, "PBEsol": 2.095}, "force_constant_eV_per_Å2": 8.0}], "strongest_left_out_for_their_coupling": ["antisymmetric Hf–O stretch of O on four Hf", "antisymmetric Hf–O stretch of OH on two Hf", "symmetric Hf–O stretch of OH on two Hf", "Hf–O stretch of OH on Hf", "skeletal bend at OH on two Hf", "Hf–O stretch of OH on two Hf"], "agreement": "rev-vdW-DF2's wavenumbers lie a mean 2.3% below r²SCAN+rVV10's, and it agrees on the order of 38 of 38 pairs of bands 20 to 200 cm⁻¹ apart. PBEsol's wavenumbers lie a mean 2.3% below r²SCAN+rVV10's, and it agrees on the order of 23 of 24 pairs of bands 20 to 200 cm⁻¹ apart.", "positions_Å": "Hf93 1.41 1.68 13.15; Hf98 7.57 1.92 13.59; Hf99 1.98 5.61 13.44; Hf102 4.49 3.29 13.59; Hf106 -1.27 3.43 13.84; Hf107 4.34 -0.29 13.93; O114 3.02 1.97 14.45; O115 -0.27 -4.67 14.80; O116 6.10 -1.03 14.87; O117 0.45 2.59 14.84; H118 0.25 -3.92 15.24; H119 6.61 -0.37 15.38; O121 0.96 -2.44 15.43; O122 7.44 1.59 15.53; O123 1.94 4.77 15.52; H124 1.61 -2.31 16.12; H125 6.68 1.88 16.06; H126 2.72 5.16 15.96; Hf127 1.98 2.77 16.09; I129 0.65 2.82 18.48; I130 3.06 -0.04 16.74; I131 4.72 3.58 16.86"}, "difference_spectrum": {"about": "r²SCAN+rVV10's harmonic spectrum of the moving groups alone, after the step less before, for a field along the normal, with Gaussian lines 20 cm⁻¹ wide at half height. These are its largest peaks above 1040 cm⁻¹ that come from the bands given, each as the km/mol of one line of the same height. A band that only shifts makes a loss beside a gain, though one of the two can be too low or too weak to be listed. Gases aren't included. Nor are any groups that were held, whose intensities can change by as much or more, as an adsorbate screens or turns them.", "peaks": [{"per_cm": 3811, "loss": 37, "mostly": "O–H stretch of OH on Hf"}, {"per_cm": 3756, "gain": 18, "mostly": "O–H stretch of weakly hydrogen-bonded OH on Hf"}, {"per_cm": 3687, "gain": 28, "mostly": "O–H stretch of weakly hydrogen-bonded OH on Hf"}, {"per_cm": 3609, "gain": 2.1, "mostly": "O–H stretch of weakly hydrogen-bonded OH on two Hf"}, {"per_cm": 3545, "gain": 12, "mostly": "O–H stretch of hydrogen-bonded OH on two Hf"}, {"per_cm": 3109, "loss": 110, "mostly": "O–H stretch of hydrogen-bonded OH on two Hf"}, {"per_cm": 2973, "gain": 31, "mostly": "O–H stretch of hydrogen-bonded OH on two Hf"}, {"per_cm": 1087, "loss": 1.3, "mostly": "bend of OH on two Hf"}]}, "run_times": ["r²SCAN+rVV10 relaxation in VASP, after a rough warm-up in PBEsol, 3 runs (126 to 129 atoms): 1,582 to 7,788 s each on 32 vCPUs (AMD EPYC).", "r²SCAN+rVV10 force constants and dipole derivatives by finite differences in VASP, after a rough warm-up in PBEsol, 11 runs (126 to 129 atoms): 2,170 to 10,931 s each on 32 vCPUs (AMD EPYC, Intel Xeon).", "rev-vdW-DF2 relaxation in VASP, after a rough warm-up in PBEsol, 3 runs (126 to 129 atoms): 1,130 to 11,230 s each on 16 vCPUs (AMD EPYC).", "rev-vdW-DF2 force constants and dipole derivatives by finite differences in VASP, after a rough warm-up in PBEsol, 8 runs (126 to 129 atoms): 1,764 to 13,899 s each on 16 vCPUs (AMD EPYC, Intel Xeon).", "PBEsol relaxation in VASP, after a rough warm-up in PBEsol, 3 runs (126 to 129 atoms): 1,282 to 9,622 s each on 16 vCPUs (AMD EPYC).", "PBEsol force constants and dipole derivatives by finite differences in VASP, after a rough warm-up in PBEsol, 8 runs (126 to 129 atoms): 1,502 to 11,047 s each on 16 vCPUs (AMD EPYC, Intel Xeon).", "PBEsol Born charges by perturbation theory in VASP, after a rough warm-up in PBEsol, 2 runs (126 to 129 atoms): 10,129 to 14,161 s each on 16 vCPUs (AMD EPYC, Intel Xeon)."]}